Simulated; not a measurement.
{"formula": "Al2O3", "space_group": "C2/m", "property": "refractive index and optical absorption", "method": {"name": "r²SCAN by independent particles, moved to HSE06's gap, without excitons, local fields, phonons or spin–orbit coupling", "program": "dft", "known_error": "In our tests on 54 crystals with direct gaps over 1.2 eV, it missed the refractive index measured below the gap by 3% on average, while Abbe numbers were about a quarter too high, and absorption near the edge was often only half the measured."}, "notes": ["The remaining notes are on the crystal's structure and ground state.", "A crystal with this formula and space group has been made, but this one began from another, predicted structure, and needn't have the same arrangement of atoms.", "The gap in r²SCAN is typically 20 to 30% too narrow, by our tests."], "values": {"refractive_index_at_long_wavelengths": 1.69, "electronic_permittivity": 2.84, "refractive_index_at_589_nm": 1.7, "birefringence_at_long_wavelengths": 0.008, "birefringence_at_589_nm": 0.008, "abbe_number": 82, "onset_of_direct_absorption_at_1_per_μm_eV": 6.55, "onset_above_band_gap_eV": 0.61, "onset_of_direct_absorption_at_10_per_μm_eV": 8.15, "direct_absorption_at_589_nm_per_μm": 0, "efficiency_of_an_ideal_solar_cell_0.5_μm_thick_by_direct_absorption_percent": 0.0}, "measured": ["Measured on Al2O3 (phase not stated): electronic permittivity 3.1 (square of refractive index).", "Measured on Al2O3 (phase not stated): electronic permittivity 3.05.", "Measured on Al2O3 (sapphire, R-3c): electronic permittivity 3.071 (single crystal, extrapolated from visible refractive index, refractive index dispersion).", "Measured on Al2O3 (sapphire, R-3c): refractive index 1.755 (at 1000 nm).", "Measured on Al2O3 (sapphire, R-3c): refractive index 1.76 (birefringent).", "Measured on Al2O3 (sapphire, R-3c): refractive index 1.762 (mean index).", "Measured on Al2O3 (phase not stated): size of the birefringence 0.008.", "Measured on Al2O3 (sapphire, R-3c): size of the birefringence 0.008 (single crystal, at 1053 nm).", "Measured on Al2O3 (corundum, R-3c): size of the birefringence 0.008 (ruby and sapphire varieties)."], "structure": {"cell": {"a": 9.663, "b": 5.623, "c": 13.546, "beta": 90.57}, "sites": [["Al", "4e", 0.25, 0.25, 0], ["Al", "4i", 0.0027, 0, 0.1224], ["Al", "4i", 0.1664, 0, 0.6609], ["Al", "4i", 0.3246, 0, 0.2072], ["Al", "4i", 0.3329, 0, 0.4528], ["Al", "4i", 0.348, 0, 0.8396], ["Al", "8j", 0.0791, 0.2445, 0.34], ["O", "4i", 0.0037, 0, 0.7418], ["O", "4i", 0.1638, 0, 0.4063], ["O", "4i", 0.177, 0, 0.9165], ["O", "4i", 0.3211, 0, 0.0791], ["O", "4i", 0.3361, 0, 0.5874], ["O", "4i", 0.4945, 0, 0.7475], ["O", "8j", 0.0846, 0.2477, 0.5938], ["O", "8j", 0.0953, 0.2509, 0.0862], ["O", "8j", 0.2394, 0.2711, 0.2544]], "relaxed_in": "r²SCAN", "starting_structure": "a calculated one from the Alexandria database"}, "ground_state": {"method": "r²SCAN", "program": "dft", "energy_above_hull_meV_per_atom": 53, "magnetic_order": "none"}, "notes_on_the_results": {"notes": ["Every transition is moved up by 1.04 eV, which makes the least direct gap 5.94 eV, as in HSE06. That is also its band gap.", "The transition across r²SCAN's least direct gap, at Γ, is forbidden or nearly so: its Kane energy 2|p|²/m is under 0.01 eV. The first transition at that point whose mean Kane energy is 1 eV or more lies 1.13 eV higher.", "Direct absorption that is under 1 per μm, but can still matter in a thick piece, begins at the least direct gap of 5.94 eV.", "Some polarisation reaches 1 per μm at 6.10 eV, and at 7.06 eV all of them do, a spread of 0.96 eV. The first polarisation lies nearly perpendicular to the bc plane and the last at 13° from c, 84° apart.", "The onsets share the error of HSE06's gap. In our tests on crystals other than halides to which it gave 4 to 6 eV, HSE06 missed 14 measured band gaps by 0.4 eV on average, nearly always too narrow, and 28 edges of absorption by as much, either way.", "The remaining notes are on the crystal's structure and ground state.", "The crystal lies 53 meV per atom above another structure of this formula, a measured one (COD 2300448) in space group R-3c."]}, "run_times": {"this_property": ["HSE06 single point with band energies (40 atoms, 24 k-points, bands at 2 k-points): 38 s on 16 vCPUs (AMD EPYC).", "r²SCAN single point with independent-particle optics, 2 runs (40 atoms, 42 k-points): 11 s (1 k-point for the optics, 64 empty bands) and 3.6 min (93 empty bands) on 16 vCPUs (AMD EPYC).", "Together these used 71 vCPU-minutes."]}}